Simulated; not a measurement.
{"material": "amorphous SiO₂/largely crystalline HfO₂ with an oxide layer of 75% Tc and 25% Nb", "family": "dipole layers between amorphous silica and largely crystalline hafnia", "design": {"dopant": "Nb", "codopant": "Tc", "share": 75}, "added_cations_1e14_per_cm2": {"Nb": 1.81, "Tc": 5.44}, "method": "Learned potentials made this structure. NEP89 quenched the two films, and PET-MAD relaxed them, and then, with every mass set to 25 u, melted the middle of the stack at 5000 K, held it at 3200 K for 4.5 ps, cooled it to 1400 K in 9 ps and then to 100 K, and relaxed it. r²SCAN at 500 eV (PAW, Γ point, dipole correction) then relaxed it for up to 12 steps, towards 0.12 eV/Å. Atoms tagged 0 stayed where the potentials put them, and those tagged 2 moved as one body. The undoped stacks' and crystalline oxides' values were calculated beforehand in the DFT code, with the same PAW files. A threshold shift is the vacuum step of a blank, which is the same stack with a layer of HfO₂, less this stack's. In trials with Tc alone, no chain of bonds joined the silica to the hafnia in 8 of 11 cells. The shift of such a cell is that of two separate faces with the oxide between them, and not of a bonded gate stack.", "check_against_measurements": "This method missed its check: for six elements, differences between mean shifts were 0.32 V off, where 0.25 was allowed and predicting no change gives 0.44. That supports a large change's direction, and not its size. The other quantities are unchecked. No measured shift was compared for Nb. No measured shift was compared for Tc.", "limits": "There is no silicon channel, gate metal or fixed charge, and the layer was put at the interface by hand. The potentials have no explicit long-range electrostatics. PET-MAD's energies favour large dipoles more than r²SCAN's do, so it probably exaggerates differences between layers. The slab's free faces can set its gap. The melt's height is fixed by an assumed volume for each oxide, which the added thickness mostly repeats.", "note": "This is one small glass. Its step scatters from glass to glass by 0.6 to 1.2 V, depending on the layer, so only the mean of many is a prediction. A state's shares are as the DFT code divides it among the atoms, and another division would give other shares.", "zero_of_the_shifts": "The blank only adds HfO₂ to HfO₂, which should shift nothing, yet its vacuum step lies 0.26 ± 0.05 V from that of the stack with no layer, for an unknown cause. So the zero of these shifts is unsure by about that much, and those from the blank were mostly more negative than the measured ones.", "r2SCAN": {"vacuum_step_hafnia_less_silica_eV": -0.344, "slab_gap_eV": 0.362, "highest_filled_state_shares": {"O": 0.93, "Si": 0.0, "Hf": 0.04, "Nb": 0.0, "Tc": 0.03}, "lowest_empty_state_shares": {"O": 0.51, "Si": 0.02, "Hf": 0.0, "Nb": 0.0, "Tc": 0.47}, "threshold_shift_V": -1.336, "largest_force_left_eV_per_angstrom": 0.122, "dopants": {"Nb": {"effective_coordination_number": 5.29, "oxygen_bond_angstrom": 1.966, "share_of_its_oxygens_on_Si": 0.17, "share_of_its_oxygens_on_Hf": 0.58}, "Tc": {"effective_coordination_number": 4.27, "oxygen_bond_angstrom": 1.742, "share_of_its_oxygens_on_Si": 0.08, "share_of_its_oxygens_on_Hf": 0.35}}, "Si_O_Si_bridges": 46, "oxygens_on_one_Si": 4, "O_O_bonds": 0}, "structure_from_the_learned_potentials": {"cell_angstrom": [10.5, 10.5, 32.0], "elements": "O O Si O O Si O Si Si O O O Si O O O O O O O O O O Si O O O O O Si Si O Si Si O O O O Si O O O O Si Si O Si Si Si O O Si Si O Si O O O Si O O O Si O Si O O Si O O O Si O O Hf O O O Hf O Hf O O O O O O Hf O O Hf O O O O O Hf O Hf O Hf O Hf O Hf Hf O Hf Hf Hf O Hf O O Hf O O Hf O Hf O Hf O O O O O O O O Hf Hf O Hf O O O O Hf O Hf O O O O O Nb O O O O Tc O Tc O O Tc Tc Nb O O O O O Tc O Tc O O O O O O O O O O O", "tags": "1011100100000111101111000110011001011110001000101000001011010010000110101212212112111221121111211222112222122221212121221122122111121112222112121111111111111111111111111111111111", "positions_angstrom": [[6.522, 7.137, 11.35], [4.267, 9.809, 8.859], [2.059, 1.072, 11.807], [0.543, 3.362, 13.34], [0.457, 1.425, 11.723], [1.011, 0.326, 6.812], [6.202, 9.382, 6.938], [6.459, 10.457, 11.622], [4.406, 6.244, 7.28], [1.91, 1.123, 5.71], [3.037, 5.492, 7.671], [6.726, 3.792, 5.251], [10.164, 8.204, 6.699], [1.055, 6.368, 10.091], [8.564, 2.559, 11.798], [2.568, 10.206, 12.584], [10.425, 4.036, 10.91], [7.624, 4.59, 7.669], [2.628, 8.886, 10.429], [6.676, 0.382, 13.22], [2.786, 2.316, 12.542], [2.598, 0.96, 10.271], [8.337, 10.475, 7.929], [10.288, 6.881, 9.24], [7.386, 8.302, 8.978], [1.976, 3.963, 9.414], [7.646, 9.417, 11.288], [5.408, 3.419, 7.532], [9.9, 5.67, 8.234], [3.53, 9.136, 11.778], [5.472, 6.978, 12.619], [10.489, 1.35, 7.517], [3.357, 1.663, 6.237], [1.294, 4.843, 10.571], [8.288, 2.269, 6.597], [2.208, 4.837, 11.897], [3.134, 4.233, 14.228], [7.378, 2.726, 18.319], [7.68, 7.955, 10.529], [9.252, 4.658, 5.747], [2.946, 2.609, 7.518], [0.332, 9.541, 6.086], [4.959, 9.911, 11.52], [2.288, 4.052, 7.846], [7.985, 3.82, 6.279], [8.599, 2.178, 9.233], [7.615, 2.514, 10.459], [4.647, 9.438, 7.318], [2.775, 10.126, 9.375], [0.233, 6.815, 6.064], [1.908, 10.267, 8.036], [6.268, 4.406, 8.522], [8.918, 1.454, 7.835], [4.84, 5.424, 5.915], [2.129, 3.716, 13.066], [10.433, 8.205, 8.313], [4.018, 7.731, 12.378], [6.671, 3.78, 9.978], [7.622, 9.087, 7.592], [9.121, 7.197, 10.392], [4.16, 0.255, 6.465], [5.475, 5.844, 8.489], [10.169, 2.859, 12.0], [4.175, 7.852, 7.071], [10.364, 5.351, 6.702], [8.543, 8.26, 6.539], [1.026, 4.237, 6.845], [4.724, 4.516, 14.012], [5.072, 5.395, 12.711], [4.233, 2.712, 5.321], [6.573, 1.306, 10.754], [5.255, 3.833, 5.936], [8.341, 4.009, 23.159], [6.675, 0.804, 26.689], [1.738, 2.274, 22.567], [6.678, 4.303, 26.699], [1.424, 0.802, 26.69], [2.655, 3.578, 18.671], [2.72, 9.544, 26.32], [6.374, 6.634, 21.01], [7.309, 5.859, 22.72], [9.446, 2.552, 24.93], [3.048, 6.14, 22.092], [0.582, 4.167, 22.978], [9.831, 8.618, 15.31], [9.117, 7.804, 26.742], [6.724, 6.05, 24.737], [3.188, 7.632, 17.981], [5.668, 4.37, 23.092], [6.72, 9.554, 24.732], [1.144, 6.043, 22.334], [2.919, 8.8, 21.422], [9.852, 9.174, 17.919], [3.198, 3.387, 21.433], [6.724, 2.56, 24.735], [5.307, 9.372, 21.002], [9.396, 3.967, 21.299], [1.472, 6.048, 24.737], [2.722, 2.548, 26.323], [6.676, 7.805, 26.691], [6.602, 9.539, 22.575], [1.587, 6.444, 18.111], [7.972, 9.55, 26.316], [4.192, 9.546, 24.93], [0.058, 0.802, 25.216], [7.973, 2.55, 26.32], [5.413, 5.076, 15.331], [7.972, 6.05, 26.322], [2.721, 6.045, 26.325], [0.057, 7.8, 25.216], [3.866, 7.798, 26.747], [3.706, 10.3, 20.176], [3.87, 4.296, 26.749], [9.593, 4.028, 15.933], [5.306, 7.798, 25.22], [7.966, 7.901, 22.852], [4.195, 6.048, 24.937], [7.277, 5.655, 19.449], [1.424, 7.797, 26.692], [0.061, 4.301, 25.22], [2.765, 0.794, 23.387], [9.325, 8.079, 21.373], [9.117, 0.798, 26.741], [9.444, 9.552, 24.924], [8.335, 0.664, 23.086], [3.865, 0.792, 26.743], [1.475, 2.558, 24.736], [0.235, 0.821, 23.077], [7.297, 4.372, 21.038], [5.103, 4.442, 19.54], [6.781, 2.772, 22.677], [5.311, 4.3, 25.224], [4.52, 1.723, 19.618], [1.672, 9.777, 22.614], [5.403, 7.874, 23.139], [4.197, 2.55, 24.936], [1.47, 9.549, 24.733], [9.12, 4.299, 26.743], [5.306, 0.798, 25.217], [0.426, 7.901, 23.024], [4.438, 7.361, 21.398], [1.428, 4.3, 26.698], [6.564, 5.951, 17.598], [9.445, 6.051, 24.933], [0.318, 6.033, 14.466], [0.758, 4.858, 20.508], [0.078, 6.123, 19.206], [5.792, 0.92, 22.98], [8.703, 4.594, 13.341], [9.292, 5.991, 21.913], [4.496, 7.547, 16.47], [9.316, 0.752, 21.636], [8.333, 0.604, 16.829], [9.357, 5.233, 14.776], [5.391, 3.01, 13.672], [3.06, 9.495, 18.525], [6.344, 1.688, 14.427], [7.888, 1.099, 18.389], [6.133, 6.793, 15.977], [0.636, 7.328, 20.537], [7.76, 2.352, 14.955], [8.72, 7.181, 19.598], [9.122, 4.714, 19.289], [4.221, 7.028, 19.423], [3.852, 3.325, 19.807], [8.082, 9.776, 21.12], [9.131, 8.186, 16.767], [6.562, 0.152, 18.858], [8.094, 6.388, 15.291], [5.506, 1.085, 15.732], [6.025, 7.445, 14.053], [8.098, 2.159, 21.159], [0.012, 9.822, 21.239], [9.696, 6.594, 17.258], [2.241, 0.808, 21.026], [0.024, 2.221, 21.239], [7.356, 8.38, 16.694], [9.264, 0.822, 19.487]]}, "structure_after_r2SCAN": {"cell_angstrom": [10.5, 10.5, 32.0], "elements": "O O Si O O Si O Si Si O O O Si O O O O O O O O O O Si O O O O O Si Si O Si Si O O O O Si O O O O Si Si O Si Si Si O O Si Si O Si O O O Si O O O Si O Si O O Si O O O Si O O Hf O O O Hf O Hf O O O O O O Hf O O Hf O O O O O Hf O Hf O Hf O Hf O Hf Hf O Hf Hf Hf O Hf O O Hf O O Hf O Hf O Hf O O O O O O O O Hf Hf O Hf O O O O Hf O Hf O O O O O Nb O O O O Tc O Tc O O Tc Tc Nb O O O O O Tc O Tc O O O O O O O O O O O", "tags": "1011100100000111101111000110011001011110001000101000001011010010000110101212212112111221121111211222112222122221212121221122122111121112222112121111111111111111111111111111111111", "positions_angstrom": [[6.512, 7.139, 11.32], [4.267, 9.809, 8.859], [2.087, 1.105, 11.818], [0.562, 3.433, 13.323], [0.487, 1.463, 11.726], [1.011, 0.326, 6.812], [6.202, 9.382, 6.938], [6.433, 10.475, 11.612], [4.406, 6.244, 7.28], [1.91, 1.123, 5.71], [3.037, 5.492, 7.671], [6.726, 3.792, 5.251], [10.164, 8.204, 6.699], [1.074, 6.385, 10.072], [8.595, 2.61, 11.785], [2.577, 10.228, 12.582], [10.452, 4.072, 10.895], [7.624, 4.59, 7.669], [2.6, 8.914, 10.422], [6.542, 0.455, 13.222], [2.81, 2.346, 12.567], [2.619, 0.984, 10.277], [8.337, 10.475, 7.929], [10.288, 6.881, 9.24], [7.386, 8.302, 8.978], [2.001, 3.969, 9.417], [7.625, 9.43, 11.305], [5.408, 3.419, 7.532], [9.9, 5.67, 8.234], [3.515, 9.144, 11.767], [5.482, 7.036, 12.61], [10.489, 1.35, 7.517], [3.357, 1.663, 6.237], [1.33, 4.866, 10.566], [8.288, 2.269, 6.597], [2.254, 4.857, 11.885], [3.149, 4.29, 14.256], [7.517, 3.546, 18.511], [7.681, 7.967, 10.532], [9.252, 4.658, 5.747], [2.946, 2.609, 7.518], [0.332, 9.541, 6.086], [4.943, 9.919, 11.478], [2.288, 4.052, 7.846], [7.985, 3.82, 6.279], [8.599, 2.178, 9.233], [7.631, 2.537, 10.46], [4.647, 9.438, 7.318], [2.778, 10.149, 9.375], [0.233, 6.815, 6.064], [1.908, 10.267, 8.036], [6.268, 4.406, 8.522], [8.918, 1.454, 7.835], [4.84, 5.424, 5.915], [2.165, 3.759, 13.077], [10.433, 8.205, 8.313], [4.003, 7.733, 12.342], [6.678, 3.792, 9.977], [7.622, 9.087, 7.592], [9.125, 7.208, 10.392], [4.16, 0.255, 6.465], [5.475, 5.844, 8.489], [10.204, 2.899, 11.989], [4.175, 7.852, 7.071], [10.364, 5.351, 6.702], [8.543, 8.26, 6.539], [1.026, 4.237, 6.845], [4.725, 4.694, 14.177], [5.121, 5.452, 12.815], [4.233, 2.712, 5.321], [6.589, 1.329, 10.763], [5.255, 3.833, 5.936], [8.557, 4.822, 23.207], [6.875, 1.627, 26.737], [1.969, 3.093, 22.642], [6.878, 5.126, 26.747], [1.624, 1.625, 26.738], [2.885, 4.407, 18.646], [2.919, 10.367, 26.369], [6.558, 7.404, 21.047], [7.512, 6.666, 22.78], [9.645, 3.374, 24.978], [3.242, 6.949, 22.135], [0.797, 4.979, 23.007], [9.91, 8.902, 15.015], [9.316, 8.626, 26.79], [6.923, 6.873, 24.786], [3.37, 8.409, 18.001], [5.877, 5.181, 23.134], [6.92, 10.376, 24.78], [1.343, 6.87, 22.377], [3.121, 9.603, 21.471], [9.809, 9.863, 17.52], [3.362, 4.206, 21.431], [6.924, 3.383, 24.784], [5.512, 10.181, 21.007], [9.621, 4.788, 21.351], [1.672, 6.871, 24.786], [2.922, 3.37, 26.371], [6.876, 8.628, 26.739], [6.773, 10.348, 22.617], [1.69, 7.348, 18.105], [8.171, 10.373, 26.364], [4.392, 10.369, 24.978], [0.258, 1.624, 25.264], [8.172, 3.372, 26.368], [5.302, 5.436, 15.46], [8.172, 6.873, 26.371], [2.92, 6.868, 26.373], [0.257, 8.623, 25.265], [4.065, 8.62, 26.796], [3.887, 11.074, 20.215], [4.07, 5.119, 26.798], [9.594, 4.304, 15.874], [5.506, 8.621, 25.268], [8.143, 8.72, 22.871], [4.394, 6.871, 24.985], [7.458, 6.392, 19.494], [1.623, 8.62, 26.741], [0.26, 5.124, 25.268], [2.987, 1.607, 23.461], [9.509, 8.9, 21.403], [9.316, 1.621, 26.789], [9.643, 10.375, 24.972], [8.582, 1.514, 23.132], [4.064, 1.615, 26.791], [1.674, 3.38, 24.784], [0.471, 1.646, 23.131], [7.506, 5.157, 21.101], [5.311, 5.214, 19.651], [6.996, 3.586, 22.738], [5.511, 5.123, 25.272], [4.678, 2.496, 19.638], [1.883, 10.587, 22.674], [5.579, 8.692, 23.168], [4.396, 3.373, 24.984], [1.67, 10.372, 24.782], [9.32, 5.122, 26.792], [5.506, 1.621, 25.266], [0.62, 8.74, 23.056], [4.637, 8.15, 21.424], [1.627, 5.123, 26.746], [6.681, 6.549, 17.629], [9.644, 6.874, 24.982], [0.251, 6.236, 14.254], [0.958, 5.702, 20.547], [0.229, 6.946, 19.244], [6.001, 1.738, 23.01], [8.582, 4.748, 13.313], [9.493, 6.811, 21.968], [4.611, 8.084, 16.447], [9.544, 1.587, 21.681], [8.709, 1.669, 16.88], [9.31, 5.46, 14.681], [5.509, 3.186, 14.018], [3.291, 10.279, 18.54], [6.562, 1.801, 14.412], [8.139, 1.955, 18.441], [6.152, 7.174, 15.957], [0.81, 8.163, 20.572], [8.112, 2.331, 14.564], [8.904, 7.969, 19.632], [9.316, 5.5, 19.354], [4.362, 7.78, 19.455], [4.036, 4.111, 19.821], [8.278, 10.623, 21.178], [9.196, 8.67, 16.516], [6.863, 0.883, 18.746], [8.114, 6.632, 15.272], [6.106, 1.201, 15.885], [6.051, 7.65, 13.975], [8.308, 2.952, 21.184], [0.206, 10.662, 21.278], [9.748, 7.177, 17.259], [2.445, 1.605, 21.12], [0.252, 3.027, 21.286], [7.423, 8.846, 16.369], [9.511, 1.626, 19.537]]}, "run_times": ["melt and quench of 2 cells with the learned potential PET-MAD, 64 runs (178 atoms): 2,289 to 5,426 s each on 4 vCPUs (AMD EPYC, Intel Xeon).", "r²SCAN relaxation, 127 runs (178 atoms): 216 to 880 s each on 16 vCPUs (AMD EPYC, Intel Xeon).", "HSE06 single point, 4 runs (178 atoms): 954 to 1,669 s each on 16 vCPUs (AMD EPYC, Intel Xeon)."]}